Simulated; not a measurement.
{"formula": "Ca4SiBr4", "space_group": "C2/m", "property": "spin–orbit splittings at the band edges", "method": {"name": "r²SCAN with spin–orbit coupling", "program": "dft", "known_error": "In our tests on 11 semiconductors with no atom heavier than tellurium, r²SCAN's split-off energies were typically 5% under the measured ones (in Carrier and Wei, arXiv:cond-mat/0403409), while its gaps are usually too narrow, and its spin splittings have had only one test against measurement (Sakano et al., arXiv:1205.3005)."}, "notes": ["The bands, and so the gap, were made self-consistent with spin–orbit coupling, with no atom moved.", "The crystal has an inversion, which with time reversal keeps every level twofold, so no band's spins are split.", "Coordinates of k are in the reciprocal axes of the conventional cell."], "caution": "The crystal's structure or ground state is in some doubt; see the notes after the results.", "values": {"r²SCAN_gap_without_the_coupling_eV": 0.62, "r²SCAN_gap_with_the_coupling_eV": 0.62, "valence_top_at": "Γ", "conduction_bottom_at": "zone-boundary point k = (1, 0, 0)", "valence_spin_splitting_meV": 0, "valence_spin_splitting_coefficient_α_eV_Å": 0, "conduction_spin_splitting_meV": 0, "conduction_spin_splitting_coefficient_α_eV_Å": 0}, "structure": {"cell": {"a": 14.185, "b": 4.28, "c": 10.211, "beta": 119.26}, "sites": [["Ca", "4i", 0.1864, 0, 0.2833], ["Ca", "4i", 0.4153, 0, 0.0988], ["Si", "2a", 0, 0, 0], ["Br", "4i", 0.1972, 0, 0.7969], ["Br", "4i", 0.3856, 0, 0.5834]], "relaxed_in": "r²SCAN+rVV10", "starting_structure": "a guess, made by putting other elements into another crystal's structure, and relaxing or resizing it with learned potentials"}, "ground_state": {"method": "r²SCAN+rVV10", "program": "dft", "energy_above_hull_meV_per_atom": 0, "magnetic_order": "none"}, "notes_on_the_results": {"notes": ["Without the coupling, neither edge is a threefold level that lies clear of the other bands, so no split-off energy is given.", "The remaining notes are on the crystal's structure and ground state.", "At its size, the gap in r²SCAN+rVV10 is typically 20 to 40% too narrow, by our tests, and can be under half the real one."]}, "run_times": {"this_property": ["r²SCAN single point, 2 runs (9 atoms): 11 s (36 k-points) and 20 s (144 k-points) on 4 vCPUs (Intel Xeon).", "r²SCAN single point with band energies (9 atoms, 108 k-points, bands at 140 k-points): 16 s on 16 vCPUs (Intel Xeon).", "r²SCAN single point with band energies (9 atoms, 108 k-points, bands at 21 k-points): 21 s on 4 vCPUs (Intel Xeon).", "r²SCAN+SOC single point with band energies (9 atoms, 81 k-points, with a search for the band edges over many further k-points): 22 s on 16 vCPUs (Intel Xeon).", "Together these used 14 vCPU-minutes."]}}